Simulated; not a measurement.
{"formula": "GaTe", "space_group": "C2/m", "property": "a U for most anions' p and metals' d shells, and the gap", "method": {"name": "ACBN0, starting from the crystal as relaxed in r²SCAN+rVV10", "program": "Octopus 16.4; Quantum ESPRESSO 7.5", "run_in": "PBEsol+U by ACBN0", "as_run": ["Octopus calculated a U, less its J, for each shell below, from its own orbitals and occupations by ACBN0, self-consistently in PBEsol, without spin or spin–orbit coupling and with no atom moved."], "by_quantity": ["band gap: PBEsol with ACBN0's U's"], "in_general": "ACBN0 gives most anions' p shells and most metals' filled or filling d shells a U, from their Hartree–Fock energy, self-consistently in PBEsol without spin–orbit coupling. Its orbitals aren't orthogonalised, which can change gaps by 1 eV. A magnet starts from its ground state's order, and its orbitals' states aren't searched. On 67 crystals, four magnetic, our tests missed measured gaps by 0.5 eV on average, and by up to 2.4. Octopus calculates the U's and the bands, and Quantum ESPRESSO checks the gap with the same U's. Our own scripts read the gaps from them."}, "notes": ["Octopus calculated a U, less its J, for each shell below, from its own orbitals and occupations by ACBN0, self-consistently in PBEsol, without spin or spin–orbit coupling and with no atom moved.", "The band edges were sought on the k-mesh, and at the ground state's own edges and nearest valleys."], "values": {"band_gap_by_ACBN0_in_eV": 1.16, "mean_U_of_the_most_electronegative_anion's_p_shell_by_ACBN0_in_eV": 3.0}, "structure": {"cell": {"a": 17.595, "b": 4.084, "c": 10.542, "beta": 105.27}, "sites": [["Ga", "4i", 0.0629, 0, 0.0825], ["Ga", "4i", 0.2604, 0, 0.6987], ["Ga", "4i", 0.3623, 0, 0.5829], ["Te", "4i", 0.0409, 0, 0.3254], ["Te", "4i", 0.3395, 0, 0.3248], ["Te", "4i", 0.345, 0, 0.9481]], "relaxed_in": "r²SCAN+rVV10", "starting_structure": "a measured one from the Crystallography Open Database"}, "notes_on_the_results": {"notes": ["Hubbard U: Ga1 3d 19.92, Ga2 3d 20.00, Ga3 3d 19.91, Te1 5p 3.00, Te2 5p 3.08 and Te3 5p 3.00 eV. No other shell gets one. A state counts towards a U by its share on that shell, so the U is smaller, often by half, where the shell's band mixes with another.", "Band gap: those U's give 1.16 eV (Quantum ESPRESSO, which checks it, gives 1.17 eV). It is indirect, and the least direct one is 1.18 eV. In plain PBEsol, on the same structure, the gap is 0.93 eV."]}, "run_times": {"this_calculation": ["Octopus, PBEsol ACBN0 self-consistent DFT+U ground state with a second run without U (12 atoms, 16 k-points, 68×24×54 real-space grid): 27 min on 16 vCPUs (AMD EPYC)."]}}